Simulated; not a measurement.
{"formula": "ScVTe2O8", "space_group": "P2_1/c", "property": "point defect", "of": {"defect": "Mg on Sc's site"}, "method": {"name": "r²SCAN+rVV10 supercell at one k-point, searched from several starting structures in PBEsol, corrected for its size, and set against HSE06's band edges", "program": "VASP 6.6.1, with our DFT code for the band edges and the permittivity, and pydefect 0.10.1 for the correction", "known_error": "Twenty-four acceptors' levels were 0.26 eV from measured ones on average, and mostly too deep; formation energies were 0.5 eV off for Schottky and Frenkel pairs, nearly all in halides, and a like calculation of neutral oxygen vacancies was 0.8 eV off."}, "notes": ["Charges from +1 to −1 were calculated, in a supercell of 96 atoms whose images lie 9.3 Å apart. There, at one mean-value k-point, away from Γ, VASP relaxed ten defect structures with PBEsol, and then, with r²SCAN+rVV10, the best at each charge that the defect held. A relaxation stops, often at its first step in the second functional, once it is predicted to gain under 4 meV more in the first or 8 meV in the second, and that gain is counted. One that runs out of steps may have up to 50 meV left. The size correction (after Kumagai and Oba) uses a static permittivity of 14 to 26 by axis.", "Only the nearest neighbours are listed, so longer bonds may be left out.", "The remaining notes are on the crystal's structure and ground state.", "In our tests on thirteen oxides of pentavalent V, the gap in r²SCAN was from 13% narrower than the measured one to 30% wider, and more often wider."], "caution": "Some of these results are doubtful; see the notes after them.", "values": {"stable_charges": null, "transition_levels": null, "formation_energy_with_fermi_level_at_valence_band_top_eV": null, "formation_energy_with_fermi_level_in_mid_gap_eV": null}, "structure": {"cell": {"a": 7.786, "b": 5.072, "c": 17.851, "beta": 112.03}, "sites": [["Sc", "4e", 0.0205, 0.2278, 0.1745], ["V", "4e", 0.2891, 0.2091, 0.4273], ["Te", "4e", 0.2059, 0.6551, 0.0663], ["Te", "4e", 0.3505, 0.7389, 0.2798], ["O", "4e", 0.0309, 0.0986, 0.5708], ["O", "4e", 0.1043, 0.0877, 0.904], ["O", "4e", 0.1152, 0.5641, 0.2521], ["O", "4e", 0.2426, 0.5656, 0.8614], ["O", "4e", 0.2621, 0.0359, 0.2156], ["O", "4e", 0.3424, 0.0926, 0.5295], ["O", "4e", 0.3633, 0.5705, 0.1763], ["O", "4e", 0.46, 0.1262, 0.919]], "relaxed_in": "r²SCAN+rVV10", "starting_structure": "a calculated one from the Materials Project"}, "ground_state": {"method": "r²SCAN+rVV10", "program": "our DFT code", "energy_above_hull_meV_per_atom": 0, "magnetic_order": "none"}, "notes_on_the_results": {"notes": ["The band edges are HSE06's, by our DFT code, 4.0 eV apart. Aligned by the mean electrostatic potential, HSE06's valence-band top lies 0.52 eV below r²SCAN+rVV10's, and its conduction-band bottom 0.50 eV above r²SCAN+rVV10's, whose gap is 2.97 eV with the supercell's settings. These values leave out spin–orbit coupling, which hardly changes the ground state's gap. Unless it is said below, a deep level stays put while those edges move, so its depth changes by that edge's shift.", "The defect's levels aren't settled, since at a charge of +1 the whole cell rearranged. Started from the same rearrangement, the perfect supercell gains nothing that matters in PBEsol, so the rearrangement is the defect's own, and reaches too far for this cell.", "The study goes on without counting those runs of the defect, so none of the numbers below is settled. As the Fermi level rises through the gap, the defect's charge goes from 0 to −1. (0/−1) lies 1.02 eV above the valence-band top and 2.98 eV below the conduction-band bottom: its hole traps itself on a single O (one with 1 Mg and 1 Te neighbours). That comes from the closed shell's own orbital, counted from the band edge, which avoids the self-interaction that spreads such a carrier. This level moves with that edge, so HSE06's shift is no part of its depth. A missing state could only deepen the acceptor level.", "At a charge of −1, it has 6 O at 1.99 to 2.14 Å, where Sc had 6 O at 2.00 to 2.17 Å. At a charge of 0 the defect has the trapped hole. 69% of its orbital is on one O, with 19% on another O nearby. The first O's bond to Te, of 1.84 Å, lengthens by 0.08 Å, and its bond to Mg, of 1.99 Å, lengthens by 0.07 Å. Another bond of 2.51 Å, between one O and one Te, shortens by 0.19 Å. Farther out, one O at 2.66 Å moves most, by 0.39 Å.", "Formation energy, not settled: 0.35 eV with the Fermi level in mid-gap (1.33 eV at the valence-band top and −1.65 eV at the conduction-band bottom), under the conditions of growth that favour the defect most, with chemical potentials, counted from the elements at 0 K, of −5.54 eV for Mg and −8.55 eV for Sc, in equilibrium with O₂ gas at 1000 K and 1 bar, solid MgTe₆O₁₃, solid Sc₂TeO₆ from the Materials Project and solid MgV₂Te₂O₁₀ (structure by analogy). Where the energy is below zero, the defect would form until it had moved the Fermi level.", "At a charge of 0 the defect can capture an electron from the conduction-band bottom, which frees 2.98 eV. Its luminescence isn't settled, since its levels aren't, so these numbers are only for information. The atoms then move, by 4.9 amu^½ Å in mass-weighted distance, and give 1.21 eV to phonons, so the emission peaks at 1.77 eV. Of that relaxation, 0.23 eV is the correction for the cell's size, mostly for the ions' polarisation beyond it. The motion and its forces are only those within the cell. By the forces that set off that motion, the phonons' mean energy is 52 meV, and so the Huang–Rhys factor is 23. That makes the band 0.59 eV wide at half its height in the cold, and 0.68 eV at 300 K. The two states' parabolas cross 0.64 eV up, which is the classical barrier to capture without light. Any error in HSE06's gap passes into these energies.", "At a charge of +1 at least one starting structure didn't settle, or rearranged the whole cell, and is left out.", "These further numbers aren't settled. Another state at a charge of +1 isn't counted, since the whole cell rearranged. If it is counted, then by r²SCAN+rVV10's own states, at +1, 0 and −1, without the trapped one, (+1/−1) lies 1.20 eV above the valence-band top."]}, "run_times": {"this_property": ["Our DFT code, r²SCAN single point, 2 runs (48 atoms): 14 s (18 k-points) and 27 s (70 k-points) on 16 vCPUs (AMD EPYC).", "Our DFT code, r²SCAN single point with band energies, 3 runs (48 atoms, 18 k-points): from 30 s (bands at 42 k-points) to 32 s (bands at 33 k-points) on 16 vCPUs (AMD EPYC), summing to 92 s.", "Our DFT code, HSE06 single point with band energies (48 atoms, 8 k-points, bands at 4 k-points): 4.1 min on 16 vCPUs (AMD EPYC).", "Our DFT code, r²SCAN single point with band energies (48 atoms, 32 k-points, bands at 4 k-points): 28 s on 16 vCPUs (Intel Xeon).", "Our DFT code, r²SCAN DFPT Γ-point phonons, permittivity and Born charges with their ground state (48 atoms, 18 k-points, further k-points of its own for the field's response): 5.2 min on 16 vCPUs (Intel Xeon).", "pydefect, finite-size charge corrections, 19 runs: 2 to 7 s each on 4 vCPUs (AMD EPYC), summing to 72 s.", "Its runs, timed or not, include those on the perfect crystal, and any on an element, but not those behind its hull of competing phases."]}}